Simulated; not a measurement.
{"formula": "Li2ZnGeBr6", "space_group": "P1", "property": "band gap", "method": {"name": "HSE06, without phonons or spin–orbit coupling, but for the values that name the coupling", "program": "dft", "known_error": "In our tests on 31 oxides and halides of Zn, Cd, Ga, In, Ge, Sn or Sb, HSE06's gap was nearly always narrower than the measured one, by 0.55 eV on average."}, "notes": ["HSE06's band edges were sought on its k-mesh, at points where the ground state's bands lie at or near their edges, and where its own levels pointed to a narrower gap. So a place that symmetry doesn't fix is usually taken from those bands, and is only rough.", "Coordinates of k are in the reciprocal axes of the conventional cell."], "values": {"band_gap_eV": 3.97, "gap_type": "indirect", "valence_top_at": "near k = (0.25, 0.01, 0.18)", "conduction_bottom_at": "near k = (0.26, −0.59, 0.34)", "least_direct_gap_eV": 4.19, "least_direct_gap_at": "zone-boundary point k = (0, 0, 0.5)", "band_gap_with_spin_orbit_eV": 3.92}, "structure": {"cell": {"a": 6.954, "b": 6.916, "c": 6.849, "alpha": 99.72, "beta": 101.48, "gamma": 119.59}, "sites": [["Li", "1a", 0, 0, 0], ["Li", "1a", 0.4596, 0.8193, 0.3277], ["Zn", "1a", 0.2639, 0.2646, 0.6793], ["Ge", "1a", 0.8189, 0.4588, 0.3108], ["Br", "1a", 0.043, 0.6797, 0.0783], ["Br", "1a", 0.2423, 0.5713, 0.5758], ["Br", "1a", 0.3835, 0.392, 0.0687], ["Br", "1a", 0.5441, 0.2075, 0.5815], ["Br", "1a", 0.6949, 0.0495, 0.0968], ["Br", "1a", 0.8858, 0.9107, 0.5987]], "relaxed_in": "r²SCAN+rVV10", "starting_structure": "a calculated one from the Alexandria database"}, "ground_state": {"method": "r²SCAN+rVV10", "program": "dft", "energy_above_hull_meV_per_atom": 27, "band_gap_eV": 3.4, "magnetic_order": "none"}, "notes_on_the_results": {"notes": ["The gap with spin–orbit coupling is HSE06's, less the 0.05 eV that the coupling takes from the gap in r²SCAN on this structure."]}, "run_times": {"this_property": ["HSE06 single point with band energies (10 atoms, 3×3×3 k-mesh, bands at 9 k-points): 25 s on 16 vCPUs (Intel Xeon).", "r²SCAN single point (10 atoms, 48 k-points): 7 s on 4 vCPUs (AMD EPYC).", "r²SCAN single point (10 atoms, 180 k-points): 11 s on 16 vCPUs (Intel Xeon).", "r²SCAN single point with band energies, 2 runs (10 atoms, 48 k-points): 8 s (bands at 60 k-points) and 13 s (bands at 114 k-points) on 16 vCPUs (Intel Xeon).", "r²SCAN single point with band energies (10 atoms, 48 k-points, bands at 30 k-points): 16 s on 4 vCPUs (Intel Xeon).", "r²SCAN+SOC single point with band energies (10 atoms, 48 k-points, with a search for the band edges over many further k-points): 37 s on 16 vCPUs (Intel Xeon).", "Together these used 27 vCPU-minutes.", "Of these, the runs added for a study of the band edges with spin–orbit coupling (methods run: r²SCAN, r²SCAN+SOC) used 20 vCPU-minutes.", "A calculation may also rest on runs that weren't added for it."]}}